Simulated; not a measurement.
{"formula": "HfMnAl", "space_group": "Amm2", "property": "magnetic ground state among collinear orders", "method": {"name": "r²SCAN", "program": "dft", "known_error": "On metals of V to Ni other than oxides and halides in our tests, it told rightly whether a magnet has a net moment or is an antiferromagnet in 82 of 96, made strong magnets' net moments 14% too large on average, and gave moments to 13 of 22 that have no magnetic order. Its competing phases and elements may have used any of our builds. Put on one zero, their energies agreed within 0.13 meV per atom in nine of ten, but about one magnetic run in fifty ended in another state."}, "notes": ["The moments are spins alone, and a site's is that within a sphere whose radius is about 0.4 of its atom's shortest bond.", "A label such as Hf1 counts that element's sites, in the structure's order.", "The values with spin–orbit coupling rest on a further run, with no atom moved and the spins started along c. All the others leave it out.", "Moments that are too large can reverse the polarisation's sign, as they do in iron.", "In our tests r²SCAN made most magnetic metals' net moments too large, a few by over half. A weak moment can be several times too large, and even a large one may not be real.", "r²SCAN's large moments on Mn made several metals' volumes over 5% too large in our tests."], "caution": "Some of these results are doubtful; see the notes after them.", "values": {"magnetic_order": "ferrimagnetic", "kind_of_order_is_decided_in_this_method": true, "net_moment_μB_per_formula_unit": 1.0, "magnetisation_T": 0.24, "site_moments_μB": {"Hf1": -0.34, "Hf2": -0.33, "Mn1": 3.03, "Mn2": 3.19, "Mn3": [3.08, -3.08]}, "spin_polarisation_at_fermi_level_percent": -2, "with_spin_orbit": {"sizes_of_spin_moments_μB": {"Hf": 0.32, "Mn": {"from": 3.02, "to": 3.18}}, "net_spin_moment_μB_per_formula_unit": 1.01}, "without_it_on_the_same_k_points": {"sizes_of_spin_moments_μB": {"Hf": 0.33, "Mn": {"from": 3.02, "to": 3.19}}, "net_spin_moment_μB_per_formula_unit": 1.0}, "list_of_orders": [{"order": "parallel spins on Mn1, Mn2 and Mn3 with Hf1 opposed", "energy_meV_per_magnetic_atom": 0}, {"order": "the ground state's order (spins opposed in all of the Mn3–Mn3 pairs at 2.53 Å, half of the Mn1–Mn3 pairs at 2.56 Å, half at 2.68 Å and half of the Mn2–Mn3 pairs at 4.49 Å)", "energy_meV_per_magnetic_atom": 2.4}, {"order": "spins opposed in none of the Mn3–Mn3 pairs at 2.53 Å, all of the Mn1–Mn3 pairs at 2.56 Å, all at 2.68 Å and none of the Mn2–Mn3 pairs at 4.49 Å", "energy_meV_per_magnetic_atom": 8.2}]}, "structure": {"cell": {"a": 8.472, "b": 5.201, "c": 9.031}, "sites": [["Hf", "4c", 0.1809, 0, 0], ["Hf", "4c", 0.3107, 0, 0.3361], ["Mn", "2a", 0, 0, 0.4983], ["Mn", "2b", 0.5, 0, 0.8382], ["Mn", "4d", 0, 0.2369, 0.2544], ["Al", "4c", 0.2434, 0, 0.6729], ["Al", "4e", 0.5, 0.2435, 0.0827]], "relaxed_in": "r²SCAN", "starting_structure": "a calculated one from the Materials Project"}, "ground_state": {"method": "r²SCAN", "program": "dft", "energy_above_hull_meV_per_atom": 1}, "notes_on_the_results": {"notes": ["By their coarse meshes of k-points, the list's energies can be several meV off.", "The polarisation is averaged over about 0.1 eV, and is negative since it favours the minority spin.", "Spins are opposed in all of the Mn3–Mn3 pairs at 2.46 Å and in half of the Mn1–Mn3 pairs at 2.52 Å.", "This is the lowest state found from 19 collinear starts. The list's distances and energies, per Mn, are from rougher runs with fewer k-points, on the structure relaxed from parallel spins. With the two compared states relaxed and with the full k-points, this state lies 17.3 meV per Mn below the state whose large Mn spins are parallel. The list leaves out further states, from +18.0 up.", "In its magnetic order, a distortion strains the crystal by up to 0.8% and shifts atoms by up to 0.02 Å, which is averaged out in the structure that is given."]}}